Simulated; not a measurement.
{"formula": "Ba3In2As4", "space_group": "C2/m", "property": "band gap", "method": {"name": "HSE06, without phonons or spin–orbit coupling, but for the values that name the coupling", "program": "dft", "known_error": "In our tests on 27 semiconductors to which it gave under 1 eV, HSE06 missed the measured gap by 0.2 eV on average."}, "notes": ["Coordinates of k are in the reciprocal axes of the conventional cell."], "caution": "The crystal's structure or ground state is in some doubt; see the notes after the results.", "structure": {"cell": {"a": 14.966, "b": 4.447, "c": 10.141, "beta": 123.74}, "sites": [["Ba", "2a", 0, 0, 0], ["Ba", "4i", 0.3702, 0, 0.2627], ["In", "4i", 0.3161, 0, 0.6547], ["As", "4i", 0.1006, 0, 0.4075], ["As", "4i", 0.3162, 0, 0.9091]], "relaxed_in": "r²SCAN+rVV10", "starting_structure": "a calculated one from the Alexandria database"}, "values": {"band_gap_eV": 0.49, "gap_type": "indirect", "valence_top_at": "zone-boundary point k = (0, 0, 0.5)", "conduction_bottom_at": "zone-boundary point k = (1, 0, 0)", "least_direct_gap_eV": 0.76, "least_direct_gap_at": "zone-boundary point k = (0, 0, 0.5)", "band_gap_with_spin_orbit_eV": 0.48}, "ground_state": {"method": "r²SCAN+rVV10", "program": "dft", "energy_above_hull_meV_per_atom": 33, "band_gap_eV": 0.21, "magnetic_order": "none"}, "notes_on_the_results": {"notes": ["The gap with spin–orbit coupling is HSE06's, less the 0.01 eV that the coupling takes from the gap in r²SCAN on this structure.", "The remaining notes are on the crystal's structure and ground state.", "The crystal lies 33 meV per atom above another structure of this formula, one built by analogy with a form of Ba₃In₂P₄, in space group C2/c."]}, "run_times": {"this_property": ["HSE06 single point with band energies, 4 runs (9 atoms, 72 k-points): from 24 s (bands at 8 k-points) to 28 s (bands at 14 k-points) on 16 vCPUs (AMD EPYC), summing to 1.7 min.", "r²SCAN single point, 2 runs (9 atoms): 8 s (40 k-points) and 18 s (144 k-points) on 4 vCPUs (Intel Xeon).", "r²SCAN single point with band energies (9 atoms, 81 k-points, bands at 157 k-points): 12 s on 16 vCPUs (AMD EPYC).", "r²SCAN single point with band energies, 2 runs (9 atoms, 81 k-points): 13 s (bands at 10 k-points) and 22 s (bands at 41 k-points) on 4 vCPUs (Intel Xeon).", "r²SCAN+SOC single point with band energies (9 atoms, 60 k-points, with a search for the band edges over many further k-points): 13 s on 16 vCPUs (AMD EPYC).", "Together these used 38 vCPU-minutes.", "Of these, the runs added for a study of the band edges with spin–orbit coupling (methods run: r²SCAN, r²SCAN+SOC) used 11 vCPU-minutes.", "A calculation may also rest on runs that weren't added for it."]}}